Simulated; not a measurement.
{"formula": "Sm(HSeO3)(SeO3)·2H2O", "space_group": "P2_12_12_1", "property": "effective masses", "method": {"name": "r²SCAN+rVV10 without spin–orbit coupling or phonons, as the bare bands' conductivity masses, averaged over each edge's carriers at 300 K", "program": "Our DFT code and BoltzTraP2 26.3.1"}, "notes": ["The layers lie in the ab plane.", "A carrier's mass is the harmonic mean over directions.", "The distance to the next band is the least at one k-point, among the states within 0.1 eV of the edge.", "A density-of-states mass gives the effective density of states at 300 K, and can lie under the conductivity mass where a band isn't parabolic.", "Real 4f levels, which are left out, can lie within the gap, and then take the place of a band edge.", "Values are capped at 50 mₑ. A heavier mass is only rough, and the interpolation's noise can make it far too light.", "Coordinates of k are in the reciprocal axes of the conventional cell.", "The remaining notes are on the crystal's structure and ground state.", "Sm is calculated as trivalent, with its 4f electrons held in the core, so their moment and levels are left out. Its PAW file is pslibrary's, regenerated with an added f projector that was set by agreement with VASP.", "Sm's empty 4f level may really lie below the conduction band, and narrow the gap.", "The gap in r²SCAN+rVV10 is usually too narrow, unless a real 4f level lies inside it."], "caution": "Some of these results are doubtful; see the notes after them.", "structure": {"cell": {"a": 6.717, "b": 6.994, "c": 16.064}, "sites": [["Sm", "4a", 0.124, 0.1638, 0.2184], ["H", "4a", -0.0469, 0.7153, 0.6111], ["H", "4a", -0.0116, 0.9023, 0.9508], ["H", "4a", 0.0507, 0.473, 0.0869], ["H", "4a", 0.1106, 0.2857, 0.0357], ["H", "4a", 0.2159, 0.0782, 0.9136], ["Se", "4a", 0.1362, 0.368, 0.4237], ["Se", "4a", 0.1562, 0.3262, 0.7254], ["O", "4a", 0.0282, 0.8416, 0.7034], ["O", "4a", 0.077, 0.9704, 0.1052], ["O", "4a", 0.057, 0.2825, 0.5225], ["O", "4a", 0.1321, 0.1568, 0.3718], ["O", "4a", 0.0973, 0.1396, 0.9358], ["O", "4a", 0.1286, 0.355, 0.0882], ["O", "4a", 0.1923, 0.8434, 0.2687], ["O", "4a", 0.1918, 0.4883, 0.254]], "relaxed_in": "r²SCAN+rVV10", "starting_structure": "a calculated one from the Materials Project"}, "values": {"electron_mass_mₑ": 3.6, "electron_masses_by_direction_mₑ": {"along a": 2.2, "along b": 2.8, "along c": "over 50"}, "electron_mass_within_layers_mₑ": 2.5, "electron_density_of_states_mass_mₑ": 7.1, "effective_density_of_conduction_states_at_300_K_per_cm3": 4.8e+20, "conduction_bottom_at": "zone-boundary point k = (0, 0.5, 0.5)", "distance_to_the_next_conduction_band_eV": 0.0, "hole_mass_mₑ": 9.7, "hole_masses_by_direction_mₑ": {"along a": 4.6, "along c": 19, "along b": 27}, "hole_mass_within_layers_mₑ": 7.8, "hole_density_of_states_mass_mₑ": 7.8, "effective_density_of_valence_states_at_300_K_per_cm3": 5.5e+20, "valence_top_at": "Γ", "distance_to_the_next_valence_band_eV": 0.0}, "ground_state": {"method": "r²SCAN+rVV10", "program": "our DFT code", "energy_above_hull_meV_per_atom": 6, "magnetic_order_without_4f_moments": "none"}, "notes_on_the_results": {"notes": ["Electrons, whose edge lies at the zone-boundary point k = (0, 0.5, 0.5): 2.22 mₑ along a, 2.75 along b and 94 along c, with a harmonic mean of 3.64. Within the layers the mass runs from 2.22 mₑ along a to 2.75 along b, with a harmonic mean of 2.46. Their density-of-states mass, with all bands and valleys, is 7.13 mₑ. Two bands meet at the edge, to within 5 meV.", "The remaining notes are on the crystal's structure and ground state.", "The crystal's relaxation moved far from the starting structure.", "Started from a learned potential's guess instead, DFT relaxes the crystal into another form, with space group P2_12_12_1 and 11.63 Å³ per atom, which is 16 meV per atom lower, and which the energy above the hull doesn't count."], "on_the_method": {"known_error": "We have no test on bands as narrow as its electrons' and holes', whose masses depend strongly on the functional, and whose real carriers often hop as small polarons."}}, "run_times": {"this_property": ["Our DFT code, r²SCAN+rVV10 single point with band energies, 6 runs (64 atoms, 18 k-points): from 16 s (bands at 1 k-point) to 5.0 min (bands at 320 k-points) on 16 vCPUs (AMD EPYC), summing to 14 min.", "BoltzTraP2, band interpolation and Boltzmann transport (64 atoms, 13 bands, 230 irreducible k-points): 5 s on 4 vCPUs (Intel Xeon).", "Together these used 3.8 vCPU-hours."]}}